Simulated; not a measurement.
{"formula": "Cu3Au4Ga", "space_group": "Cmmm", "property": "orbital make-up of the electronic states", "method": {"name": "r²SCAN, with Löwdin's projections of the states", "program": "our DFT code", "known_error": "In our tests on 61 crystals, our DFT code and VASP agreed within 0.05 eV on a centre and 1 point on a share nine times in ten, but another choice of orbitals often changes a share by 10 to 60% of itself, and typically moves a centre by 0.1 eV, or by 0.3 for an early metal's d and 0.7 for a metal's p."}, "notes": ["Our DFT code projects the states on free atoms' orbitals, made orthogonal by Löwdin's method, and our own script averages over energy, so counts and shares are approximate.", "A shell's centre is the mean energy of the middle 80% of its filled states, over all its element's atoms, and its marks are the means around their 10% and 90% points. Its count includes its share of the bonds, so a formally empty shell has one too.", "Energies are from the Fermi level, and states are counted down to −12 eV, or −17 for Ga 4s and Ga 4p. A shell may have gaps between its marks, so its centre is a mean and needn't be a level. Weight in a distant band can pull a mark far out, and the centre too.", "Densities of states are of both spins, and are converged to about 5%, except beside narrow peaks and in dips. Those at the Fermi level are averaged over about 0.1 eV, so beside a steep edge they take in its tail.", "These states are calculated without spin–orbit coupling, which would split Au 5d."], "caution": "Some of these results are doubtful; see the notes after them.", "values": {"filled_shells": {"Cu 3d": {"electrons_per_atom": 9.8, "centre_eV": -2.88, "lower_mark_eV": -4.8, "upper_mark_eV": -1.7}, "Au 5d": {"electrons_per_atom": 9.7, "centre_eV": -4.49, "lower_mark_eV": -6.2, "upper_mark_eV": -2.3}, "Ga 4s": {"electrons_per_atom": 1.3, "centre_eV": -6.53, "lower_mark_eV": -9.6, "upper_mark_eV": -1.6}, "Ga 4p": {"electrons_per_atom": 2.4, "centre_eV": -3.89, "lower_mark_eV": -7.8, "upper_mark_eV": -0.6}}, "states_at_the_fermi_level_per_eV_per_atom": 0.29, "mean_states_per_eV_per_atom_in_ranges_from_the_fermi_level": {"−1.5 to 0 eV": 0.32, "−0.3 to 0 eV": 0.28, "0 to 0.3 eV": 0.3, "0 to 1.5 eV": 0.27}, "shares_at_the_fermi_level_percent": {"Ga 4p": 17, "Au 5d": 14, "Cu 3d": 13, "Ga 4s": 3, "the rest": 53}, "states_at_the_fermi_level_per_eV_per_atom_of_its_element": {"Cu 3d": 0.1, "Au 5d": 0.084, "Ga 4s": 0.078, "Ga 4p": 0.4}}, "structure": {"cell": {"a": 4.089, "b": 22.091, "c": 2.811}, "sites": [["Cu", "2a", 0, 0, 0], ["Cu", "4j", 0, 0.2192, 0.5], ["Au", "4i", 0, 0.3259, 0], ["Au", "4j", 0, 0.0998, 0.5], ["Ga", "2c", 0.5, 0, 0.5]], "relaxed_in": "r²SCAN", "starting_structure": "a calculated one from the Alexandria database"}, "ground_state": {"method": "r²SCAN", "program": "our DFT code", "energy_above_hull_meV_per_atom": 70, "magnetic_order": "none"}, "notes_on_the_results": {"notes": ["Within 1.5 eV of the Fermi level the density of states, per eV and atom and averaged over about 0.1 eV, is highest (0.68) at the lower end of that range. Within 1.5 eV of the Fermi level it is lowest (0.22) at the upper end of that range.", "The rest of the states lies in shells that aren't named, such as most elements' outer s, or in no orbital, as between the atoms. At the Fermi level it is so large that the named shells are a poor description. Most metals' empty p shells aren't projected on, so their neighbours' counts and shares take in part of that weight.", "The remaining notes are on the crystal's structure and ground state.", "Another structure of this formula, one from Alexandria in space group Pmma, lies 49 meV per atom below the crystal."]}, "run_times": {"this_property": ["Our DFT code, r²SCAN single point with density of states (8 atoms, 1,053 k-points, 5,888-point k-mesh for the density of states): 61 s on 16 vCPUs (Intel Xeon)."]}}